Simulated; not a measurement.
{"formula": "Ba8PdAu2N", "space_group": "Cmmm", "property": "optical response and colour of a metal", "method": {"name": "r²SCAN", "program": "dft", "known_error": "In our tests on 21 metals, its reflectance near 633 nm missed the measured one by 4 percentage points in the median, but by 19 to 28 in copper, TiN and AuAl₂, and in an earlier test by 38 in VN."}, "notes": ["The spectrum is that of independent particles, without local fields or spin–orbit coupling. The free electrons' damping isn't calculated, but taken as 0.1 eV. The transitions between bands are smeared by 0.1 eV, and their lifetimes, which would smooth peaks and dips, are left out.", "A reflectance is a flat surface's at normal incidence, and the colour is that of its mirror reflection in daylight. They and ε are means over polarisations. The film is free-standing and has that mean ε, and the sunlight is AM1.5G. The sphere is far smaller than the wavelength, and a value for a range is a mean over photon energy.", "The lowest plasmon is taken as the first energy at which ε₁ rises through zero with an ε₂ under 2, or under 5 if that zero is sharp. The strongest peak of energy loss can lie far higher."], "structure": {"cell": {"a": 10.587, "b": 10.724, "c": 9.091}, "sites": [["Ba", "4i", 0, 0.299, 0], ["Ba", "4j", 0, 0.2601, 0.5], ["Ba", "8o", 0.1854, 0, 0.2742], ["Pd", "2a", 0, 0, 0], ["Au", "4l", 0, 0.5, 0.2697], ["N", "2d", 0, 0, 0.5]], "relaxed_in": "r²SCAN", "starting_structure": "a calculated one from the Alexandria database"}, "values": {"unscreened_plasma_energy_of_free_electrons_eV": 1.56, "least_unscreened_plasma_energy_over_polarisations_eV": 1.5, "polarisation_of_plasmon_and_onset": "none, as they are those of the mean ε", "lowest_plasmon_eV": 7.57, "interband_onset_eV": null, "reflectance_percent": {"450 nm": 32, "550 nm": 42, "633 nm": 49, "650 nm": 50}, "permittivity_at_633_nm": {"ε1": -2.9, "ε2": 7.5}, "interband_ε2": {"0.5 eV": 39, "0.75 eV": 28, "1 eV": 23, "1.25 eV": 18, "1.5 eV": 14, "2 eV": 7.3, "3 eV": 4.2, "5 eV": 3.7}, "plasmonic_quality_−ε1/ε2_at_633_nm": 0.39, "colour_CIELAB": {"L*": 71, "a*": 3, "b*": 14, "C*": 14}, "sunlight_absorbed_by_an_opaque_piece_percent": 52, "daylight_through_a_10_nm_film_percent": 56, "width_of_hyperbolic_range_eV": 0.0, "absorption_of_a_small_sphere_in_water_um2_per_um3": {"400 to 700 nm": 39, "700 to 1350 nm": 10}, "mean_interband_ε2_from_800_to_2500_nm": 24}, "ground_state": {"method": "r²SCAN", "program": "dft", "energy_above_hull_meV_per_atom": 45, "magnetic_order": "none"}, "notes_on_the_results": {"notes": ["The free electrons' plasma energy is 1.56 eV (1.6 along a, 1.6 along b and 1.5 along c). The mean ε₁ first rises through zero at 0.27 eV, but with an ε₂ of 54 that is too damped to count as a plasmon. The lowest zero that is sharp, or has little loss, is the plasmon at 7.57 eV. By axis, the lowest plasmons are: 7.37 eV (a zero at 0.37 eV is too damped) along a, 7.57 eV (a zero at 0.22 eV is too damped) along b and 7.96 eV (a zero at 0.20 eV is too damped) along c.", "Up to 8 eV, the mean ε₂ of the transitions between bands has a local peak of 4.1 at 4.3 eV. It is already over 1 at 0.3 eV, the lowest energy that is looked at, so no onset is given. A clear window, in which it stays under 1 just above the plasmon, is looked for only where the plasmon lies under 5 eV.", "At 633 nm, depending on the polarisation, it reflects 54% along a, 48% along b and 45% along c, a contrast of 9 points.", "Between 0.5 and 5 eV, a small sphere of it in water absorbs with its most prominent peak at 3.12 eV, where its cross-section for each volume is 47 μm² per μm³ and ε is −0.47 + 3.7i for the polarisation that absorbs most. By 5 eV that cross-section has risen further, to 68. The sphere's plasmon needs ε₁ near −3.5 and a small ε₂.", "From 2.51 eV to 3.26 eV, ε₁ is negative for one polarisation and positive for another, and that is the widest of several such stretches. But to count as hyperbolic it has to be larger in size than ε₂ in both, and no such range is 0.05 eV wide. Within that stretch it comes nearest at 2.69 eV, where ε is −0.90 + 4.4i along a, −0.95 + 4.7i along b and 1.0 + 4.9i along c.", "The remaining notes are on the crystal's structure and ground state.", "The crystal's relaxation began in space group P2/m with 12 atoms in the primitive cell, and ended within 0.03 Å of the higher symmetry of space group Cmmm."]}, "run_times": {"this_property": ["r²SCAN single point with independent-particle optics (12 atoms, 120 k-points, 60-point k-mesh for the optics, 250 bands, k·p interpolation between the k-points): 1.7 min on 16 vCPUs (AMD EPYC)."]}}